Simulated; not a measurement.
{"formula": "ZnV2O6", "space_group": "C2/m", "property": "point defect", "of": {"defect": "Li on Zn's site"}, "method": {"name": "r²SCAN supercell at one k-point, searched from several starting structures in PBEsol, corrected for its size, and set against HSE06's band edges", "program": "VASP 6.6.1, with our DFT code for the band edges and the permittivity, and pydefect 0.10.1 for the correction", "known_error": "Twenty-four acceptors' levels were 0.26 eV from measured ones on average, and mostly too deep; formation energies were 0.5 eV off for Schottky and Frenkel pairs, nearly all in halides, and a like calculation of neutral oxygen vacancies was 0.8 eV off."}, "notes": ["Charges from +3 to −1 were calculated, in a supercell of 72 atoms whose images lie 9.6 Å apart. There, at one mean-value k-point, away from Γ, VASP relaxed 16 defect structures with PBEsol, and then, with r²SCAN, the best at each charge that the defect held. A relaxation stops, often at its first step in the second functional, once it is predicted to gain under 4 meV more in the first or 8 meV in the second, and that gain is counted. One that runs out of steps may have up to 50 meV left. The size correction (after Kumagai and Oba) uses a static permittivity of 10 to 27 by axis.", "The remaining notes are on the crystal's structure and ground state.", "A measured crystal that otherwise matches it is reported with a distortion to a lower symmetry, which the calculated one lacks.", "In our tests on thirteen oxides of pentavalent V, the gap in r²SCAN was from 13% narrower than the measured one to 30% wider, and more often wider."], "caution": "Some of these results are doubtful; see the notes after them.", "values": {"host_band_gap_eV": 3.82, "stable_charges": null, "transition_levels": [{"charges": "+3/+2", "above_valence_band_eV": 0.07, "below_conduction_band_eV": 3.75}, {"charges": "+2/+1", "above_valence_band_eV": null, "below_conduction_band_eV": null}, {"charges": "+1/-1", "above_valence_band_eV": null, "below_conduction_band_eV": null}], "formation_energy_with_fermi_level_at_valence_band_top_eV": {"+3": -0.34, "+2": -0.27, "+1": null, "-1": 2.55}, "formation_energy_with_fermi_level_in_mid_gap_eV": 0.65, "growth_for_these_energies": {"favours_the_defect": "most", "chemical_potentials_from_elements_at_0_K_eV": {"Li": -3.5, "Zn": -2.58}, "in_equilibrium_with": ["O₂ gas at 1000 K and 1 bar", "solid Zn₂V₂O₇ from the Materials Project", "solid LiV₃O₈ from the Materials Project"]}, "unpaired_electrons": {"+3": 0, "+2": 1, "+1": 0, "-1": 0}}, "structure": {"cell": {"a": 9.265, "b": 3.477, "c": 6.633, "beta": 110.34}, "sites": [["Zn", "2a", 0, 0, 0], ["V", "4i", 0.1958, 0, 0.6607], ["O", "4i", 0.0379, 0, 0.7276], ["O", "4i", 0.3059, 0, 0.4325], ["O", "4i", 0.3458, 0, 0.8888]], "relaxed_in": "r²SCAN", "starting_structure": "a measured one from the Crystallography Open Database"}, "ground_state": {"method": "r²SCAN", "program": "our DFT code", "energy_above_hull_meV_per_atom": 4, "magnetic_order": "none"}, "notes_on_the_results": {"notes": ["Aligned by the mean electrostatic potential, HSE06's valence-band top lies 0.71 eV below r²SCAN's, and its conduction-band bottom 0.53 eV above r²SCAN's, whose gap is 2.58 eV with the supercell's settings. Unless it is said below, a deep level stays put while those edges move, so its depth changes by that edge's shift.", "At a charge of −1, it has 6 O at 1.99 to 2.38 Å, where Zn had 6 O at 1.96 to 2.21 Å. At a charge of +2, with one unpaired electron and 85% of the atoms' spin on two O, it has 4 O at 1.87 to 1.97 Å, where Zn had 6 O at 1.96 to 2.21 Å (of which 2 O are now 2.71 to 3.19 Å away), and lies 0.7 Å off the site, and one O atom has moved 1.8 Å off its site. At a charge of +3, it has 3 O at 1.90 to 2.03 Å, where Zn had 6 O at 1.96 to 2.21 Å (of which 3 O are now 2.53 to 3.01 Å away), and lies 0.5 Å off the site, and one O atom has moved 1.8 Å off its site.", "At a charge of +1 it or the atoms near it can rearrange, but the best such structure that was found misses being stable by 0.80 eV where it comes nearest: it has 5 O at 1.95 to 2.32 Å, where Zn had 6 O at 1.96 to 2.21 Å (of which 1 O is now 2.72 Å away), and lies 0.4 Å off the site, and one O atom has moved 1.1 Å off its site.", "These energies put the crystal 4 meV per atom above its competing phases of other formulas, which is within the functional's error, so it is taken as level with them, which narrows the chemical potentials' range or fixes them.", "That near the valence-band top, and at so high a charge, (+3/+2) may not lie in the gap at all, given the error of the correction for the cell's size.", "These further numbers aren't settled. The distortion that traps the hole costs 0.90 eV, so that its light would peak at 2.53 eV.", "The closed shell at a charge of +1 came out unstable beside a stable open one, from whose structure it wasn't started. So a lower form or spin of it may have been missed, and its energy and levels aren't settled.", "These numbers aren't settled, and are only for information. The charges that came out stable are +3, +2 and −1. With the Fermi level at the valence-band top, the formation energy came out at 1.47 eV at a charge of +1. Counted from the valence-band top, the runs put the level (+2/−1) at 0.94 eV.", "With the Fermi level at the valence-band top, the formation energy is 2.17 eV at a charge of 0. By these runs that charge is never stable.", "O₂ is taken as no richer than at 1000 K and 1 bar, and all else is at 0 K. With the Fermi level less than 0.14 eV above the valence-band top, or less than 1.26 eV below the conduction-band bottom, its energy is below zero, so it would form until it had pushed the Fermi level back.", "The level (+3/+2) lies inside r²SCAN's own valence band, and would leave the gap if it moved with that edge to HSE06's. This Li has no valence electron left to give once the defect's charge is −1, so at +3 the further holes are on the host's atoms, some of which may have formed a new bond. Only the nearest neighbours are listed, so longer bonds may be left out. In such a compound of V, HSE06's gap may be too wide as well as too narrow, and the levels' depths err with it. The edges' error also passes into the formation energies of charged states, and of those with a shallow or localised carrier.", "The remaining notes are on the crystal's structure and ground state.", "The crystal's relaxation began in space group C2 with 9 atoms in the primitive cell, and ended within 0.03 Å of the higher symmetry of space group C2/m."]}, "run_times": {"this_property": ["Our DFT code, r²SCAN single point (9 atoms, 108 k-points): 6 s on 4 vCPUs (AMD EPYC).", "Our DFT code, HSE06 single point with band energies (9 atoms, 108 k-points, bands at 5 k-points): 45 s on 16 vCPUs (AMD EPYC).", "Our DFT code, r²SCAN single point with band energies (9 atoms, 240 k-points, bands at 4 k-points): 20 s on 4 vCPUs (Intel Xeon).", "Our DFT code, r²SCAN DFPT Γ-point phonons, permittivity and Born charges with their ground state (9 atoms, 144 k-points, further k-points of its own for the field's response): 17 s on 16 vCPUs (AMD EPYC).", "pydefect, finite-size charge corrections, 24 runs: 2 to 4 s each on 4 vCPUs, summing to 62 s.", "Its runs, timed or not, include those on the perfect crystal, and any on an element, but not those behind its hull of competing phases."]}}